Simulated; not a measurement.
{"step": "Al(CH3CH(CH2)CH3)* + H* → Al* + CH3CH(CH3)CH3*", "abbreviations": {"CH3CH(CH2)CH3": "isobutyl, C4H9"}, "face": "NiAl(100)", "about": "Part of a network of reactions for the thermal atomic layer deposition of NiAl on itself. The slab was cut from the crystal at rev-vdW-DF2's lattice (a = 2.881 Å), and is 8.6 Å thick, with its lowest 57% of atoms held and Al outermost. In rev-vdW-DF2 its surface energy is 26% above that of the lowest face that was tried, (110), at chemical potentials midway between those of the film's equilibria with its two neighbouring solids. In rev-vdW-DF2's tests of this slab with Cl, CO and an adatom, a finer k-mesh than the energies' moved an energy of adsorption by up to 0.02 eV (1.4%), a wider cell (where the site was the same) by 0.007 eV (0.4%), and more held layers by 0.03 eV (1.9%), where the percentages are of those energies' mean size.", "method": "Plane-wave PAW DFT in our DFT code. rev-vdW-DF2 made the structures and vibrations, from starts that learned potentials proposed, and r²SCAN+rVV10, optB88-vdW and RPBE are single points on those structures. optB88-vdW is close kin to rev-vdW-DF2, so their agreement shows little, and RPBE has no dispersion, so it binds large fragments too weakly. A star marks what is adsorbed. Each fragment is alone in its cell on a clean face, where a film that grows is crowded and rough. Energies are electronic, with no zero-point energy unless they say so. The slab is Al48Ni36, with its lowest 48 atoms held, in a cell of 1.00 nm² by 27.5 Å, with a dipole correction. Its k-mesh is 2×2 shifted for structures and 3×3 shifted for energies, which are extrapolated from a Gaussian smearing of 0.2 eV. Each energy had a search for lower electronic states. rev-vdW-DF2's also tested for a magnet, and the other methods have spin only where it found one. Wavenumbers are with the slab held still, so by the reduced mass the stretch of a bond to one of its atoms is too low, by up to about half where that atom is much the lighter. Reactants and products are each at their lowest found, and apart, from runs that aren't among those timed here. Atoms count as bonded within 1.22 times the sum of their covalent radii plus 0.1 Å, and hollows of different stacking aren't told apart.", "search": "The learned potential PET-MAD began 18 scans and 40 guesses with the bonds half made, and refined the lowest, which it also tried at 24 other places. Another learned potential climbed from 32 copies of the lowest tops. DFT tried 3 of the lowest paths, and a lower one may exist. Moves between sites and conformers are taken to be faster than the step. One calculator jumped between all these structures, which is the likely cause of any warning on its trajectory's energy.", "known_errors": ["Against 15 barriers of small molecules on Ru, Rh, Ir and NiAl, derived from measurements (three are those of functionals that match molecular beams, one of them RPBE), the mean absolute error was 0.41 eV (46% of the mean size) in rev-vdW-DF2, 0.50 (55%) in r²SCAN+rVV10, 0.35 (39%) in optB88-vdW and 0.16 (18%) in RPBE. On average rev-vdW-DF2 put the 7 from the gas 0.56 eV (77%) too low, the 5 splittings on the surface 0.29 eV (31%) too low and the 3 recombinations 0.28 eV (22%) too high. In rev-vdW-DF2, 29 differences between them of over 0.2 eV (0.87 on average) were 58% off, and 86% had the right sign. So rev-vdW-DF2 missed our pass mark (0.2 eV and 25%, with differences under 50% off and 85% right in sign). RPBE met it. Trends between faces are barely tested. No measured case had a halogen, a precursor or a large ligand, or was on Mo or a silicide.", "In all 26 whole reactions that were checked against tabulated enthalpies (of metal halides, carbonyls and RuO₄), all four methods put the way from the gaseous precursor to the film too far uphill, by a mean 1.6 to 1.9 eV a molecule (47% to 57% of the mean size). Their spread doesn't show this error, and how it's shared among the steps is unknown.", "A random 162 steps were searched again on PET-MAD alone, about three times as hard and from another seed. In rev-vdW-DF2 its top was over 0.1 eV lower (about 14% of a typical barrier) in 24, and that much higher in 11. Only 10 of the lower ones were converged saddles that lead to the products, and those were at most 0.5 eV lower.", "As a test of the program alone, VASP made r²SCAN+rVV10 single points on the same structures for 1099 steps of smaller fragments without spin. Its barriers differed from our DFT code's by a mean 0.004 eV (0.6% of their mean size), and by at most 0.03."], "outcome": "The top is a saddle that was converged on DFT's forces, with a negative curvature along its mode. DFT relaxations from its two sides gave the structures before and after it. Those could stop at 0.05 eV/Å, so either may be a shelf and no true minimum.", "top_above_the_reactants_eV": {"rev-vdW-DF2": 1.84, "r²SCAN+rVV10": 1.85, "optB88-vdW": 1.97, "RPBE": 1.93, "range": "0.13 eV, 7% of their mean size (0.13 eV without RPBE)"}, "reaction_energy_eV": {"rev-vdW-DF2": 0.27, "r²SCAN+rVV10": 0.28, "optB88-vdW": 0.34, "RPBE": 0.35, "range": "0.08 eV, 26% of their mean size (0.07 eV without RPBE)", "signs": "agree"}, "rates": {"about": "By transition-state theory, at kT/h over the highest in free energy of the top and the two sides, with no tunnelling, diffusion or count of equivalent paths. Where two fragments meet, a constant is per site, and is to be multiplied by both coverages. The adsorbate's atoms vibrate harmonically on a rigid slab, with imaginary modes and those under 50 cm⁻¹ raised to that, which understates the entropy of what is loosely bound.", "°C": [200, 300, 400], "forward": {"rev-vdW-DF2_zero_point_change_to_the_top_eV": -0.03, "rev-vdW-DF2_prefactor_over_the_top_at_300_°C_per_s": "6.4e+12", "log10_rate_constant_per_s": {"rev-vdW-DF2": [-6.6, -3.2, -0.8], "r²SCAN+rVV10": [-6.7, -3.2, -0.8], "optB88-vdW": [-7.9, -4.3, -1.7], "RPBE": [-7.4, -3.9, -1.4], "range": [1.3, 1.1, 0.9], "range_without_RPBE": [1.3, 1.1, 0.9]}}, "backward": {"rev-vdW-DF2_zero_point_change_to_the_top_eV": -0.14, "rev-vdW-DF2_prefactor_over_the_top_at_300_°C_per_s": "9.0e+11", "log10_rate_constant_per_s": {"rev-vdW-DF2": [-3.4, -0.7, 1.2], "r²SCAN+rVV10": [-3.3, -0.6, 1.3], "optB88-vdW": [-4.0, -1.2, 0.8], "RPBE": [-3.3, -0.7, 1.2], "range": [0.7, 0.6, 0.5], "range_without_RPBE": [0.7, 0.6, 0.5]}}}, "in_rev-vdW-DF2": {"apart": {"Al(CH3CH(CH2)CH3)*": "Al to 4 Al", "H*": "H to 1 Al", "Al*": "Al to 4 Al", "CH3CH(CH3)CH3*": "no bond to the slab"}, "along_the_path": {"before": {"eV_against_the_top_on_the_structures_mesh": -1.57, "parting_Al1–C2_Å": 1.99, "forming_C2–H15_Å": 2.92, "bonded": "Al to 4 Al; H to 1 Al"}, "top": {"eV_against_the_top_on_the_structures_mesh": 0.0, "parting_Al1–C2_Å": 2.22, "forming_C2–H15_Å": 1.55, "bonded": "Al to 4 Al"}, "after": {"eV_against_the_top_on_the_structures_mesh": -1.49, "parting_Al1–C2_Å": 4.55, "forming_C2–H15_Å": 1.1, "bonded": "Al to 4 Al"}}, "at_the_top": {"bonds_to_the_slab_Å": {"Al1–Al(s)": [2.64, 2.64, 2.65, 2.66]}, "own_bonds_Å": {"Al1–C2": 2.22, "C2–C5": 1.53, "C5–C7": 1.53, "C5–C11": 1.53, "Al1–H15": 1.71}, "bader_charge_e": -0.37, "bader_charges_e": {"Al1": 0.48, "C2": -0.42, "C5": 0.09, "C7": 0.01, "C11": 0.01}, "work_function_eV": {"clean": 4.22, "with_it": 3.69}, "largest_move_of_a_slab_atom_Å": 0.18, "wavenumbers_cm-1": "1400i 37 43 64 100 109 174 200 218 237 266 338 360 395 465 679 713 783 896 941 948 963 1036 1132 1166 1173 1282 1306 1347 1358 1376 1429 1436 1446 1451 1601 2867 2883 2911 2916 2949 2976 2981 3000 3002", "structure_Å": "Al1 0.00 0.00 1.77; C2 -0.37 1.09 3.66; H3 -0.75 0.13 4.06; H4 -1.21 1.79 3.75; C5 0.86 1.58 4.43; H6 0.53 1.79 5.47; C7 1.40 2.89 3.85; H8 2.22 3.29 4.46; H9 1.79 2.74 2.83; H10 0.61 3.66 3.79; C11 1.96 0.52 4.50; H12 2.36 0.30 3.50; H13 1.59 -0.42 4.93; H14 2.80 0.87 5.12; H15 -0.35 1.61 2.21; Al(s) -0.41 2.01 0.08; Al(s) 1.96 0.44 0.05; Al(s) -1.98 -0.35 0.05; Al(s) 0.39 -1.94 0.00"}}, "run_times": ["a search for a fragment's poses with the learned potential PET-MAD (98 atoms): 742 s on 16 vCPUs (AMD EPYC).", "a search for a step's saddles with the learned potential PET-MAD (99 atoms): 1,363 s on 16 vCPUs (AMD EPYC).", "rev-vdW-DF2 search for a saddle and its ends in our DFT code, with the learned potential PET-MAD choosing the steps, 2 runs (99 atoms): 675 to 828 s each on 16 vCPUs (AMD EPYC, Intel Xeon).", "rev-vdW-DF2 relaxation of a slab in our DFT code (84 atoms): 53 s on 16 vCPUs (Intel Xeon).", "rev-vdW-DF2 single point on a slab in our DFT code, with a search for lower electronic states, 3 runs (84 to 99 atoms): 37 to 256 s each on 16 vCPUs (AMD EPYC, Intel Xeon).", "r²SCAN+rVV10 single point on a slab in our DFT code, with a search for lower electronic states, 2 runs (84 to 99 atoms): 130 to 169 s each on 16 vCPUs (AMD EPYC).", "optB88-vdW single point on a slab in our DFT code, with a search for lower electronic states, 2 runs (84 to 99 atoms): 73 to 106 s each on 16 vCPUs (Intel Xeon).", "RPBE single point on a slab in our DFT code, with a search for lower electronic states, 2 runs (84 to 99 atoms): 44 to 179 s each on 16 vCPUs (Intel Xeon).", "searches for saddles and their ends with a learned potential, and not DFT (99 atoms): 23 s on one shared H100.", "rev-vdW-DF2 force constants of an adsorbate by finite differences in our DFT code, 3 runs (99 atoms): 401 to 1,273 s each on 16 vCPUs (AMD EPYC, Intel Xeon)."]}